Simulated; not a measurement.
{"material": "amorphous SiO₂/largely crystalline HfO₂ with an oxide layer of Nb", "family": "dipole layers between amorphous silica and largely crystalline hafnia", "design": {"dopant": "Nb", "codopant": null, "share": 50}, "added_cations_1e14_per_cm2": {"Nb": 7.26}, "method": "Learned potentials made this structure. NEP89 quenched the two films, and PET-MAD relaxed them, and then, with every mass set to 25 u, melted the middle of the stack at 5000 K, held it at 3200 K for 4.5 ps, cooled it to 1400 K in 9 ps and then to 100 K, and relaxed it. r²SCAN at 500 eV (PAW, Γ point, dipole correction) then relaxed it for up to 12 steps, towards 0.12 eV/Å. Atoms tagged 0 stayed where the potentials put them, and those tagged 2 moved as one body. The undoped stacks' and crystalline oxides' values were calculated beforehand in the DFT code, with the same PAW files. A threshold shift is the vacuum step of a blank, which is the same stack with a layer of HfO₂, less this stack's.", "check_against_measurements": "This method missed its check: for six elements, differences between mean shifts were 0.32 V off, where 0.25 was allowed and predicting no change gives 0.44. That supports a large change's direction, and not its size. The other quantities are unchecked. No measured shift was compared for Nb.", "limits": "There is no silicon channel, gate metal or fixed charge, and the layer was put at the interface by hand. The potentials have no explicit long-range electrostatics. PET-MAD's energies favour large dipoles more than r²SCAN's do, so it probably exaggerates differences between layers. The slab's free faces can set its gap. The melt's height is fixed by an assumed volume for each oxide, which the added thickness mostly repeats.", "note": "This is one small glass. Its step scatters from glass to glass by 0.6 to 1.2 V, depending on the layer, so only the mean of many is a prediction. A state's shares are as the DFT code divides it among the atoms, and another division would give other shares.", "zero_of_the_shifts": "The blank only adds HfO₂ to HfO₂, which should shift nothing, yet its vacuum step lies 0.26 ± 0.05 V from that of the stack with no layer, for an unknown cause. So the zero of these shifts is unsure by about that much, and those from the blank were mostly more negative than the measured ones. This layer's mean shift is negative from the blank and positive from the stack with no layer, so the calculation doesn't show which way it moves a threshold.", "threshold_shift_of_all_cells_V": {"mean": -0.194, "standard_error": 0.054, "cells": 128, "mean_from_the_stack_with_no_layer": 0.071}, "r2SCAN": {"vacuum_step_hafnia_less_silica_eV": -1.22, "slab_gap_eV": 3.407, "highest_filled_state_shares": {"Si": 0.0, "O": 0.95, "Hf": 0.04, "Nb": 0.01}, "lowest_empty_state_shares": {"Si": 0.02, "O": 0.32, "Hf": 0.0, "Nb": 0.66}, "threshold_shift_V": -0.306, "largest_force_left_eV_per_angstrom": 0.11, "dopants": {"Nb": {"effective_coordination_number": 4.65, "oxygen_bond_angstrom": 1.926, "share_of_its_oxygens_on_Si": 0.35, "share_of_its_oxygens_on_Hf": 0.53}}, "Si_O_Si_bridges": 41, "oxygens_on_one_Si": 14, "O_O_bonds": 0}, "structure_from_the_learned_potentials": {"cell_angstrom": [10.5, 10.5, 30.0], "elements": "Si Si O O Si O Si O Si Si O O O O O O Si O O Si O O Si O O O O O Si O O O O Si O O Si Si O O Si O Si Si O O Si Si O O O O O O Si O O O O O O O Si O O Si O Si Si O O Si O O O Hf Hf O Hf Hf O Hf Hf O O O O O O Hf O O O O O O O O O Hf Hf O O O Hf Hf O O O Hf O O O O Hf O Hf O O Hf Hf O Hf Hf Hf Hf O O O O O Hf O Hf O O O O O Hf O O O Hf Nb O O O O O Nb O Nb O Nb O O Nb O Nb O O O O Nb Nb O O O O O O", "tags": "1010111100011110001000011011000000011001111000111010100111000110000100011122122211121221221112212221211211121222212111221211212111222211212111221111111111111111111111111111", "positions_angstrom": [[0.205, 3.666, 12.013], [3.743, 7.962, 6.246], [7.742, 8.771, 12.2], [6.683, 7.696, 8.141], [8.378, 5.538, 11.592], [1.109, 7.598, 9.641], [6.453, 8.604, 11.218], [2.729, 5.623, 9.292], [7.82, 4.75, 7.299], [2.595, 2.684, 7.575], [5.491, 1.182, 6.412], [3.453, 0.017, 16.387], [6.016, 6.735, 14.72], [1.328, 10.229, 15.064], [6.455, 9.77, 10.097], [7.615, 5.301, 8.817], [2.109, 6.927, 8.555], [10.08, 1.79, 8.412], [6.303, 7.162, 10.476], [6.416, 6.373, 9.025], [4.412, 10.348, 8.374], [3.906, 3.559, 7.894], [4.159, 0.345, 6.838], [5.194, 8.865, 12.201], [4.287, 2.791, 16.372], [9.396, 4.462, 7.135], [4.466, 0.954, 13.717], [4.383, 0.558, 10.908], [6.806, 7.455, 6.529], [1.114, 6.364, 7.423], [6.284, 1.548, 8.909], [2.072, 2.208, 9.011], [2.573, 7.153, 5.394], [4.028, 4.717, 9.015], [5.128, 5.672, 8.362], [0.427, 3.452, 10.426], [9.977, 7.76, 9.659], [6.64, 1.864, 7.343], [7.368, 5.939, 6.273], [1.146, 4.712, 12.792], [0.565, 0.758, 12.215], [9.196, 4.214, 12.042], [9.313, 9.104, 12.093], [9.496, 8.738, 6.601], [3.752, 9.564, 5.946], [1.523, 3.654, 6.902], [1.811, 0.116, 16.598], [0.61, 2.073, 9.604], [4.554, 4.136, 10.423], [0.493, 5.216, 5.206], [6.93, 4.902, 11.196], [6.892, 3.44, 7.066], [0.521, 2.262, 12.788], [9.544, 8.254, 8.162], [1.056, 6.641, 5.831], [9.219, 6.511, 10.507], [9.641, 9.067, 10.523], [0.603, 0.834, 10.61], [3.296, 7.754, 7.81], [2.926, 1.389, 6.685], [8.011, 1.134, 6.946], [5.846, 7.291, 19.213], [0.94, 5.206, 14.338], [10.473, 7.84, 5.649], [5.292, 7.533, 5.913], [9.605, 1.288, 6.918], [10.063, 10.273, 6.536], [5.371, 0.359, 9.588], [0.107, 3.94, 6.198], [7.954, 8.522, 6.059], [10.096, 2.412, 5.809], [5.439, 4.512, 11.738], [0.554, 3.935, 19.186], [8.375, 9.142, 20.742], [1.851, 4.033, 22.977], [8.571, 0.532, 24.359], [5.493, 2.857, 14.611], [4.57, 7.538, 22.784], [3.324, 0.534, 24.369], [5.985, 2.284, 23.258], [8.331, 5.716, 21.125], [1.668, 9.287, 19.53], [1.533, 2.101, 19.194], [9.822, 4.036, 22.773], [0.259, 7.701, 19.173], [9.821, 0.535, 22.777], [4.62, 2.288, 24.735], [5.659, 9.445, 20.715], [4.57, 0.538, 22.781], [0.738, 5.784, 23.259], [8.42, 2.323, 20.984], [0.023, 8.079, 15.449], [3.124, 2.463, 20.522], [9.819, 7.536, 22.774], [1.85, 7.536, 22.979], [5.688, 2.269, 21.147], [9.868, 2.287, 24.733], [7.428, 9.285, 24.783], [7.428, 5.78, 24.788], [7.213, 9.029, 18.978], [5.985, 9.284, 23.261], [3.722, 6.174, 16.185], [0.434, 2.286, 21.13], [2.178, 2.285, 24.794], [9.525, 7.483, 20.739], [9.374, 0.484, 20.702], [3.18, 5.716, 20.703], [2.179, 9.285, 24.793], [0.395, 9.227, 21.186], [3.323, 7.534, 24.37], [7.1, 0.534, 22.967], [4.57, 4.042, 22.783], [1.85, 0.534, 22.98], [8.416, 6.668, 16.365], [0.737, 2.284, 23.262], [3.177, 9.285, 21.01], [4.268, 4.078, 20.663], [5.713, 4.2, 19.229], [9.869, 9.281, 24.733], [8.574, 7.531, 24.36], [9.685, 3.97, 20.673], [7.427, 2.282, 24.782], [6.967, 2.415, 19.57], [4.29, 7.581, 20.572], [0.736, 9.284, 23.262], [1.576, 5.861, 19.175], [7.1, 4.034, 22.968], [0.277, 0.511, 19.33], [1.811, 6.592, 14.318], [8.274, 7.062, 19.056], [7.097, 7.532, 22.975], [3.323, 4.034, 24.37], [9.869, 5.782, 24.73], [8.573, 4.032, 24.358], [0.428, 5.799, 21.006], [0.651, 6.151, 17.39], [4.62, 5.785, 24.745], [5.279, 1.405, 18.794], [2.177, 5.785, 24.79], [4.297, 0.528, 20.597], [2.882, 0.401, 19.138], [5.714, 5.794, 21.193], [4.622, 9.287, 24.739], [5.983, 5.782, 23.266], [4.309, 6.468, 14.271], [8.109, 6.324, 13.0], [1.633, 4.196, 15.422], [4.697, 5.785, 12.501], [5.888, 9.608, 17.547], [7.786, 0.596, 19.254], [3.897, 10.218, 12.598], [9.673, 0.072, 12.679], [9.969, 7.678, 17.183], [3.307, 8.456, 13.822], [3.204, 4.38, 16.436], [4.231, 4.485, 14.582], [1.253, 9.343, 17.461], [5.079, 0.666, 17.026], [8.799, 9.066, 17.705], [7.014, 5.709, 19.714], [8.168, 4.103, 19.167], [1.868, 10.294, 12.576], [10.458, 8.185, 12.831], [5.619, 3.222, 12.67], [1.309, 8.555, 14.136], [8.002, 5.73, 14.821], [2.919, 4.406, 18.323], [9.854, 5.219, 14.671], [2.83, 7.588, 19.139], [7.067, 4.142, 15.048], [1.502, 1.595, 17.188], [6.26, 1.309, 15.754]]}, "structure_after_r2SCAN": {"cell_angstrom": [10.5, 10.5, 30.0], "elements": "Si Si O O Si O Si O Si Si O O O O O O Si O O Si O O Si O O O O O Si O O O O Si O O Si Si O O Si O Si Si O O Si Si O O O O O O Si O O O O O O O Si O O Si O Si Si O O Si O O O Hf Hf O Hf Hf O Hf Hf O O O O O O Hf O O O O O O O O O Hf Hf O O O Hf Hf O O O Hf O O O O Hf O Hf O O Hf Hf O Hf Hf Hf Hf O O O O O Hf O Hf O O O O O Hf O O O Hf Nb O O O O O Nb O Nb O Nb O O Nb O Nb O O O O Nb Nb O O O O O O", "tags": "1010111100011110001000011011000000011001111000111010100111000110000100011122122211121221221112212221211211121222212111221211212111222211212111221111111111111111111111111111", "positions_angstrom": [[0.223, 3.696, 12.003], [3.743, 7.962, 6.246], [7.749, 8.801, 12.183], [6.683, 7.696, 8.141], [8.392, 5.568, 11.6], [1.118, 7.62, 9.636], [6.45, 8.611, 11.216], [2.723, 5.618, 9.284], [7.82, 4.75, 7.299], [2.595, 2.684, 7.575], [5.491, 1.182, 6.412], [3.378, 0.06, 16.449], [6.084, 6.815, 14.724], [1.301, 10.263, 15.06], [6.446, 9.764, 10.082], [7.615, 5.301, 8.817], [2.109, 6.927, 8.555], [10.08, 1.79, 8.412], [6.304, 7.165, 10.476], [6.416, 6.373, 9.025], [4.412, 10.348, 8.374], [3.906, 3.559, 7.894], [4.159, 0.345, 6.838], [5.199, 8.868, 12.21], [4.263, 2.846, 16.384], [9.396, 4.462, 7.135], [4.503, 0.964, 13.734], [4.398, 0.57, 10.917], [6.806, 7.455, 6.529], [1.114, 6.364, 7.423], [6.284, 1.548, 8.909], [2.072, 2.208, 9.011], [2.573, 7.153, 5.394], [4.028, 4.717, 9.015], [5.128, 5.672, 8.362], [0.423, 3.465, 10.414], [9.984, 7.776, 9.658], [6.64, 1.864, 7.343], [7.368, 5.939, 6.273], [1.184, 4.736, 12.77], [0.571, 0.788, 12.219], [9.219, 4.25, 12.046], [9.318, 9.131, 12.072], [9.496, 8.738, 6.601], [3.752, 9.564, 5.946], [1.523, 3.654, 6.902], [1.735, 0.125, 16.606], [0.609, 2.081, 9.603], [4.563, 4.17, 10.437], [0.493, 5.216, 5.206], [6.946, 4.916, 11.222], [6.892, 3.44, 7.066], [0.516, 2.293, 12.785], [9.544, 8.254, 8.162], [1.056, 6.641, 5.831], [9.221, 6.531, 10.497], [9.639, 9.098, 10.499], [0.599, 0.851, 10.616], [3.296, 7.754, 7.81], [2.926, 1.389, 6.685], [8.011, 1.134, 6.946], [5.709, 7.292, 19.26], [0.964, 5.25, 14.308], [10.473, 7.84, 5.649], [5.292, 7.533, 5.913], [9.605, 1.288, 6.918], [10.063, 10.273, 6.536], [5.369, 0.362, 9.592], [0.107, 3.94, 6.198], [7.954, 8.522, 6.059], [10.096, 2.412, 5.809], [5.448, 4.54, 11.757], [0.46, 3.95, 19.212], [8.215, 9.133, 20.763], [1.664, 4.031, 23.008], [8.384, 0.53, 24.39], [5.532, 2.919, 14.644], [4.382, 7.535, 22.815], [3.137, 0.532, 24.4], [5.798, 2.281, 23.29], [8.164, 5.714, 21.182], [1.525, 9.287, 19.573], [1.378, 2.077, 19.204], [9.634, 4.034, 22.804], [0.147, 7.692, 19.206], [9.633, 0.532, 22.808], [4.433, 2.285, 24.766], [5.494, 9.456, 20.719], [4.383, 0.535, 22.812], [0.55, 5.782, 23.29], [8.265, 2.326, 21.027], [-0.009, 8.142, 15.397], [2.972, 2.491, 20.501], [9.632, 7.533, 22.805], [1.663, 7.534, 23.01], [5.521, 2.268, 21.17], [9.681, 2.284, 24.764], [7.241, 9.283, 24.814], [7.24, 5.778, 24.819], [7.093, 9.009, 18.986], [5.798, 9.282, 23.292], [3.733, 6.3, 16.154], [0.266, 2.274, 21.144], [1.99, 2.282, 24.826], [9.38, 7.486, 20.758], [9.217, 0.479, 20.73], [3.017, 5.718, 20.727], [1.991, 9.282, 24.825], [0.227, 9.224, 21.215], [3.135, 7.532, 24.402], [6.912, 0.532, 22.998], [4.383, 4.039, 22.814], [1.663, 0.532, 23.012], [8.445, 6.71, 16.356], [0.55, 2.281, 23.294], [3.014, 9.291, 21.052], [4.122, 4.089, 20.684], [5.589, 4.201, 19.265], [9.682, 9.278, 24.764], [8.387, 7.528, 24.391], [9.553, 3.97, 20.695], [7.24, 2.279, 24.813], [6.838, 2.417, 19.614], [4.142, 7.592, 20.599], [0.549, 9.281, 23.293], [1.457, 5.87, 19.192], [6.913, 4.032, 23.0], [0.124, 0.493, 19.352], [1.792, 6.656, 14.28], [8.126, 7.047, 19.105], [6.91, 7.53, 23.006], [3.135, 4.032, 24.401], [9.682, 5.779, 24.761], [8.386, 4.029, 24.389], [0.261, 5.799, 21.031], [0.61, 6.217, 17.37], [4.432, 5.782, 24.776], [5.154, 1.402, 18.808], [1.99, 5.782, 24.821], [4.147, 0.536, 20.624], [2.724, 0.406, 19.185], [5.543, 5.792, 21.222], [4.434, 9.284, 24.771], [5.796, 5.779, 23.298], [4.382, 6.57, 14.279], [8.14, 6.371, 12.997], [1.691, 4.265, 15.393], [4.73, 5.823, 12.526], [5.824, 9.622, 17.522], [7.657, 0.594, 19.286], [3.91, 10.24, 12.617], [9.68, 0.092, 12.677], [9.979, 7.758, 17.161], [3.316, 8.534, 13.833], [3.239, 4.479, 16.429], [4.33, 4.581, 14.647], [1.16, 9.345, 17.468], [5.035, 0.7, 17.028], [8.726, 9.032, 17.767], [6.875, 5.71, 19.77], [8.051, 4.108, 19.213], [1.878, 10.341, 12.58], [10.478, 8.208, 12.778], [5.608, 3.253, 12.698], [1.297, 8.593, 14.111], [8.049, 5.768, 14.818], [2.868, 4.528, 18.29], [9.887, 5.223, 14.661], [2.708, 7.607, 19.165], [7.102, 4.195, 15.069], [1.37, 1.583, 17.209], [6.26, 1.374, 15.815]]}, "run_times": ["melt and quench of 2 cells with the learned potential PET-MAD, 64 runs (172 atoms): 2,460 to 5,323 s each on 4 vCPUs (AMD EPYC, Intel Xeon).", "r²SCAN relaxation, 128 runs (172 atoms): 103 to 619 s each on 16 vCPUs (AMD EPYC, Intel Xeon).", "HSE06 single point, 4 runs (172 atoms): 422 to 573 s each on 16 vCPUs (AMD EPYC)."]}